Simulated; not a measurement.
{"formula": "BaFeSi4O10", "space_group": "P2_12_12", "property": "lattice thermal conductivity", "of": {"temperature_K": 300}, "method": {"name": "the phonons' Boltzmann equation with three-phonon, four-phonon and isotope scattering but none by spins, and wave-like tunnelling between branches, on forces from r²SCAN+U", "program": "The DFT code, and phono3py 4.13, with our own scripts for the force constants, the four-phonon rates and the isotopes' scattering", "known_error": "In our test of r²SCAN near 300 K on 44 crystals that are bonded in three dimensions, it lay typically 13% above single crystals' measured values and 50% above polycrystals', and one in ten was off by a factor of 2. None of those was a metal or a magnet, or held hydrogen. Our first tests had four-phonon rates from the quartic constants alone. With this record's method, on r²SCAN's or r²SCAN+rVV10's forces from the DFT code, 68 crystals' conductivities near 300 K lay a median of 12% above their measured values, and missed them by a factor of 1.3 on average. Most of those have no molecular ion."}, "notes": ["The crystal is taken as perfectly ordered, and any mixing of its elements on one kind of site, as in a solid solution, would usually lower the conductivity, and greatly if their masses differ widely.", "The conductivity is a mean over directions, for the perfect lattice as it is at 0 K, whether or not that survives to this temperature.", "The force constants were fitted to the forces in 70 randomly displaced supercells, with Born charges found by perturbation theory with PBEsol+U, on the crystal as relaxed in that, with a U of 3.5 eV on Fe.", "The forces are those of the ferromagnetic state that was calculated, at 0 K. Heat that the spins carry is left out, and so is their scattering of phonons. That scattering would lower the lattice's part, above all where the spins are disordered. In our test at 300 K, MnF₂, MnO and MnTe, and NiO and Fe₂O₃ with a U, came out at 0.7 to 1.4 times their measured conductivities, but Cr₂O₃ at 3.4 times.", "The strongest bonds set the cubic forces' share, which says little of a loosely held atom.", "The carriers' medians are weighted by the heat that each mode carries, and that of the free path needn't be the product of the other two. These medians follow whichever modes still carry the heat, so more scattering can raise them.", "The carriers' speed along a direction is only its part that way, and the figures that name no direction are of the mean.", "Branches are counted from the lowest at each wavevector.", "The phonons' mesh has 175 wavevectors, and a listed mode's share of the heat is that of all its equivalent wavevectors together. The modes nearest Γ also stand for the longer waves that the mesh misses, so their shares, and those of the lowest frequencies, depend on the mesh.", "Tunnelling between branches is in the conductivity, and is left out of the shares of the heat and of the medians.", "An element's sites are numbered in the order in which the structure lists them.", "The heat capacity and the diffusivity too are the vibrations' alone.", "Wavevectors q are in the reciprocal axes of the conventional cell.", "The remaining notes are on the crystal's structure and ground state.", "In our tests on oxides, the gap in r²SCAN with a U missed measured ones by 0.5 eV on average, and was about as often too wide as too narrow.", "r²SCAN+U can choose the wrong magnetic order, or give one to a crystal that really has none."], "caution": "The crystal's structure or ground state is in some doubt; see the notes after the results.", "values": {"conductivity_W_per_m_K": 1.6, "conductivity_by_axis_W_per_m_K": {"a": 1.9, "b": 2.1, "c": 0.79}, "isotopically_pure_conductivity_W_per_m_K": 1.6, "conductivity_in_100_nm_grains_W_per_m_K": 1.5, "conductivity_by_axis_within_one_100_nm_grain_W_per_m_K": {"a": 1.8, "b": 2.0, "c": 0.74}, "frequency_below_which_heat_is_carried_in_100_nm_grains_cm-1": {"50%": 124, "90%": 536}, "percent_of_heat_by_the_lowest_three_branches_in_100_nm_grains": 25, "lattice_thermal_diffusivity_mm2_per_s": 0.83, "isochoric_heat_capacity_MJ_per_m3_K": 1.92, "heat_carriers": {"median_free_path_nm": null, "median_speed_km_per_s": 1.9, "median_lifetime_ps": null, "percent_of_heat_capacity_that_carries_half_the_heat": null}, "heat_carriers_along_the_best_direction": {"median_speed_km_per_s": 1.7, "median_lifetime_ps": null, "percent_of_heat_capacity_that_carries_half_the_heat": null}, "heat_carriers_along_the_worst_direction": {"median_speed_km_per_s": 1.6, "median_lifetime_ps": null, "percent_of_heat_capacity_that_carries_half_the_heat": null}, "frequency_below_which_heat_is_carried_cm-1": {"50%": 107, "90%": 513}, "percent_of_heat_by_frequency_cm-1": {"0 to 100": 48, "100 to 200": 16, "200 to 300": 16, "300 to 400": 7, "400 to 500": 3, "500 to 600": 2, "600 to 700": 4, "over 700": 4}, "percent_of_heat_by_branch": {"1": 6, "2": 16, "3": 7, "4": 5, "5": 3, "6": 2, "7 to 96": 60}, "modes_that_carry_the_most_heat": [{"branch": 2, "at": "q = (1/7, 0, 0)", "equivalent_wavevectors": 2, "frequency_cm-1": 25, "speed_km_per_s": 3.7, "lifetime_ps": null, "percent_of_heat": null}, {"branch": 2, "at": "q = (0, 1/5, 1/5)", "equivalent_wavevectors": 4, "frequency_cm-1": 36, "speed_km_per_s": 2.9, "lifetime_ps": null, "percent_of_heat": null}, {"branch": 2, "at": "q = (1/7, 1/5, 1/5)", "equivalent_wavevectors": 8, "frequency_cm-1": 40, "speed_km_per_s": 2.6, "lifetime_ps": null, "percent_of_heat": null}, {"branch": 4, "at": "q = (0, 0, 1/5)", "equivalent_wavevectors": 2, "frequency_cm-1": 39, "speed_km_per_s": 4.3, "lifetime_ps": null, "percent_of_heat": null}, {"branch": 2, "at": "q = (0, 1/5, 0)", "equivalent_wavevectors": 2, "frequency_cm-1": 32, "speed_km_per_s": 2.8, "lifetime_ps": null, "percent_of_heat": null}, {"branch": 2, "at": "q = (0, 0, 1/5)", "equivalent_wavevectors": 2, "frequency_cm-1": 24, "speed_km_per_s": 2.9, "lifetime_ps": null, "percent_of_heat": null}, {"branch": 2, "at": "q = (1/7, 0, 1/5)", "equivalent_wavevectors": 4, "frequency_cm-1": 33, "speed_km_per_s": 2.9, "lifetime_ps": null, "percent_of_heat": null}, {"branch": 1, "at": "q = (0, 1/5, 0)", "equivalent_wavevectors": 2, "frequency_cm-1": 26, "speed_km_per_s": 2.6, "lifetime_ps": null, "percent_of_heat": null}], "heat_capacity_weighted_anharmonic_linewidth_percent_of_frequency": 3.5, "cubic_forces_at_classical_thermal_displacements_percent_of_harmonic": 13, "four_phonon_percent_of_heat_carrying_phonons_scattering": 10, "tunnelling_percent_of_conductivity": 39}, "structure": {"cell": {"a": 7.416, "b": 7.564, "c": 8.084}, "sites": [["Ba", "2a", 0, 0, 0.0236], ["Fe", "2b", 0, 0.5, 0.81], ["Si", "4c", 0.1846, 0.2798, 0.3279], ["Si", "4c", 0.2426, 0.6844, 0.2948], ["O", "4c", 0.0274, 0.7194, 0.2731], ["O", "4c", 0.1499, 0.2762, 0.8528], ["O", "4c", 0.1923, 0.2552, 0.5263], ["O", "4c", 0.2259, 0.6266, 0.7769], ["O", "4c", 0.2251, 0.9705, 0.7194]], "relaxed_in": "r²SCAN+U (U = 2.5 eV on Fe)", "starting_structure": "a calculated one from the Materials Project"}, "ground_state": {"method": "r²SCAN+U", "program": "dft", "energy_above_hull_meV_per_atom": 0, "magnetic_order": "ferromagnetic", "kind_of_order_is_decided_in_this_method": false}, "notes_on_the_results": {"notes": ["The isotopes' scattering is by Tamura's formula, with each atom's density of modes from our own sum over 10,416 wavevectors, in place of phono3py's widths.", "The four-phonon rates are our own sum of the golden rule. Beside the quartic constants, their amplitude has the cubic ones in second order, which cancel much of the quartic term where stiff bonds swing.", "Resonances, which the three-phonon rates already count, are subtracted from the four-phonon ones, and a rate that then falls below zero is set to zero.", "The value along c is rough, since in the relaxation-time approximation it changes by 23% between a coarser mesh of phonons and this one.", "In a piezoelectric crystal single modes' lifetimes are sensitive to the dynamical quadrupoles, which are left out. So the listed modes have no lifetimes or shares of the heat, and only the speed is given for the carriers.", "The conductivity would be 8% higher without four-phonon scattering, and unchanged in the relaxation-time approximation.", "Our own correction for the longest sound waves, which phono3py's mesh samples poorly, gives 5% of the conductivity.", "The grains' walls are taken to scatter every phonon. The conductivity in grains includes 0.62 W/(m K) of tunnelling, which was calculated again with the walls' scattering added to the modes' widths. The values by axis within one grain include tunnelling.", "Tunnelling isn't calculated again for the mean values without four-phonon scattering and with one isotope of each element, but is held at 0.61 W/(m K).", "By the fitted force constants, the lowest optical mode at Γ is 44 cm⁻¹, with 59% of its kinetic energy on Ba and 34% on O (12% on O4 and 12% on O3); and the lowest mode of the waves that double the cell, at q = (0, 0, 1/2), is 35 cm⁻¹, with 75% of its kinetic energy on Ba and 19% on O. Under 40 cm⁻¹ the fit can be off by tens of cm⁻¹, and can hide a weak instability. A mode can be low because its atoms are heavy, so these shares needn't show which atom is held most loosely.", "A separate calculation of its harmonic spectrum, by frozen waves, found no imaginary mode at its own wavevectors.", "The remaining notes are on the crystal's structure and ground state.", "The magnetic order is undecided, since the lowest states are too close to rank with confidence.", "The gap depends on the order: in r²SCAN+U and on the same k-points, another state, with opposed spins and no net moment, has a gap that is 0.10 eV wider."]}, "run_times": {"this_property": ["Drawing of randomly displaced supercells: 4 s on 4 vCPUs (Intel Xeon).", "r²SCAN+U single point, 74 runs (spin-polarised): from 20 s (96 atoms, 4 k-points) to 2.1 min (160 atoms, 4 k-points) on 16 vCPUs, summing to 66 min.", "PBEsol+U single point, 2 runs (32 atoms, 3×3×3 k-mesh, spin-polarised): 35 to 38 s each on 4 vCPUs (AMD EPYC).", "PBEsol+U single point (32 atoms, 96 k-points, spin-polarised): 33 s on 16 vCPUs (AMD EPYC).", "PBEsol+U search for the lowest filling of the orbitals (32 atoms, 8 k-points, spin-polarised, light settings): 51 s on 4 vCPUs (AMD EPYC).", "PBEsol+U relaxation (32 atoms, 3×3×3 k-mesh, spin-polarised, 6 steps): 26 s on 16 vCPUs (AMD EPYC).", "PBEsol+U single point with band energies, 2 runs (32 atoms, 96 k-points, spin-polarised): 37 s (bands at 4 k-points) and 49 s (bands at 36 k-points) on 16 vCPUs (AMD EPYC).", "PBEsol+U DFPT permittivity and Born charges with their ground state (32 atoms, 3×3×3 k-mesh, further k-points of its own for the field's response, spin-polarised): 72 s on 16 vCPUs (AMD EPYC).", "phono3py and our own script, phonon Boltzmann transport with three-phonon scattering and randomly sampled four-phonon processes, after a fit of force constants to given forces (32 atoms, 175 three-phonon q-points): 11 min on 16 vCPUs (AMD EPYC).", "Together these used 22 vCPU-hours."]}}